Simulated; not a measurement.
{"formula": "Al", "space_group": "P-62m", "property": "electric field gradients and quadrupole couplings", "method": {"name": "r²SCAN", "program": "dft", "known_error": "In our tests on 74 crystals, 83 quadrupole couplings of various elements lay typically 10% from the measured ones, and within 25% four times in five, though small ones can be far off."}, "notes": ["The gradients are for atoms at rest. Vzz is the tensor's principal value of largest size. A coupling is the size of eQVzz/h, for the isotope's tabulated quadrupole moment Q (Stone, IAEA, INDC(NDS)-0833, 2021). A site's number counts its element's sites in the structure's order."], "caution": "Some of these results are doubtful; see the notes after them.", "values": {"sites": {"Al1": {"Vzz_1e21_V_per_m2": -0.2, "asymmetry": 0.0, "Vzz_axis": "along c (towards a neighbouring Al)", "isotope": "27Al", "quadrupole_coupling_size_MHz": 0.701, "highest_NQR_line_MHz": 0.21}, "Al2": {"Vzz_1e21_V_per_m2": 0.26, "asymmetry": 0.0, "Vzz_axis": "along c (towards a neighbouring Al)", "isotope": "27Al", "quadrupole_coupling_size_MHz": 0.915, "highest_NQR_line_MHz": 0.274}, "Al3": {"Vzz_1e21_V_per_m2": -0.26, "asymmetry": 0.12, "Vzz_axis": "along c (towards a neighbouring Al)", "isotope": "27Al", "quadrupole_coupling_size_MHz": 0.928, "highest_NQR_line_MHz": 0.278}, "Al4": {"Vzz_1e21_V_per_m2": -0.22, "asymmetry": 0.69, "Vzz_axis": "at right angles to c", "isotope": "27Al", "quadrupole_coupling_size_MHz": 0.771, "highest_NQR_line_MHz": 0.215}}}, "structure": {"cell": {"a": 7.774, "c": 2.793}, "sites": [["Al", "1a", 0, 0, 0], ["Al", "2d", "1/3", "2/3", 0.5], ["Al", "3f", 0.3657, 0, 0], ["Al", "3g", 0.6979, 0, 0.5]], "relaxed_in": "r²SCAN", "starting_structure": "a calculated one from the Alexandria database"}, "ground_state": {"method": "r²SCAN", "program": "dft", "energy_above_hull_meV_per_atom": 67, "magnetic_order": "none"}, "notes_on_the_results": {"notes": ["At Al1, a coarser mesh of k-points changes the gradient by 15%.", "At Al2, a coarser mesh of k-points changes the gradient by 7%.", "At Al3, a coarser mesh of k-points changes the gradient by 5%.", "At Al4, a coarser mesh of k-points changes the gradient by 5%.", "By Löwdin's projections, Al2's p orbital along the axis of Vzz holds 0.69 electrons, and the two across it 0.70 each on average; Al3's p orbital along the axis of Vzz holds 0.66 electrons, and the two across it 0.65 each on average; Al4's p orbital along the axis of Vzz holds 0.67 electrons, and the two across it 0.67 each on average. These counts move charge from anions to cations, so they compare only between sites with like neighbours, and to about 0.03 electron. In our tests an imbalance of under 0.2 electron followed the gradient poorly.", "The remaining notes are on the crystal's structure and ground state.", "Another structure of this formula, a measured one (COD 9012002) in space group Fm-3m, lies 65 meV per atom below the crystal."]}, "run_times": {"this_property": ["r²SCAN single point with electric field gradients (9 atoms, 3,509 k-points): 6 s on 16 vCPUs (AMD EPYC).", "r²SCAN single point with electric field gradients (9 atoms, 1,472 k-points): 11 s on 4 vCPUs (AMD EPYC).", "r²SCAN single point (9 atoms, 882 k-points): 11 s on 4 vCPUs (AMD EPYC).", "Together these used 3.1 vCPU-minutes."]}}